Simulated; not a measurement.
{"formula": "Be5Te3Se2", "space_group": "I-4m2", "property": "point defect", "of": {"defect": "Se on Te's site", "site": ["Te", "4f", 0, 0.5, 0.6437]}, "method": {"name": "DD-RSH-CAM supercell at one k-point, with the atoms held where r²SCAN left them after a search in PBEsol, and corrected for its size", "program": "VASP 6.6.1, with our DFT code for the band gap and the permittivities, and pydefect 0.10.1 for the correction"}, "notes": ["An electron that might trap itself beside it wasn't sought. Only the nearest neighbours are listed, so longer bonds may be left out.", "The remaining notes are on the crystal's structure and ground state.", "The gap in r²SCAN is typically 20 to 30% too narrow, by our tests.", "With spin–orbit coupling a gap in r²SCAN is usually too narrow, so it needn't be nearer the real one than the gap without."], "values": {"host_band_gap_eV": 2.96, "stable_charges": [0], "transition_levels": []}, "structure": {"cell": {"a": 3.871, "c": 27.197}, "sites": [["Be", "2a", 0, 0, 0], ["Be", "4e", 0, 0, 0.1968], ["Be", "4e", 0, 0, 0.4098], ["Te", "2c", 0, 0.5, 0.25], ["Te", "4f", 0, 0.5, 0.6437], ["Se", "4f", 0, 0.5, 0.0451]], "relaxed_in": "r²SCAN", "starting_structure": "a calculated one, made by putting other elements into a structure from the Materials Project or the Crystallography Open Database and relaxing it with the learned potential PET-OMat"}, "ground_state": {"method": "r²SCAN", "program": "our DFT code", "energy_above_hull_meV_per_atom": 34, "magnetic_order": "none"}, "notes_on_the_results": {"notes": ["Charges from +2 to −2 were calculated, in a supercell of 90 atoms whose images lie 11.6 Å apart. There, at one mean-value k-point, away from Γ, VASP relaxed 16 defect structures with PBEsol, and then, with r²SCAN, the best at each charge that the defect held. A relaxation stops, often at its first step in the second functional, once it is predicted to gain under 4 meV more in the first or 8 meV in the second, and that gain is counted. One that runs out of steps may have up to 50 meV left. The size correction (after Kumagai and Oba) uses a static permittivity of 8.0 to 8.2 by axis. Of two sites it is on the one that is lowest at a charge of 0, by 0.02 eV in PBEsol. Its other charges were started only there, and on another site its levels may differ.", "VASP then ran DD-RSH-CAM on one of the defect's structures and on the perfect cell, with the atoms held. Those are the states that were stable in r²SCAN or might become so, and the hybrid hasn't tested any other charge. The valence-band top is the perfect cell's highest level, moved by r²SCAN's step from its k-point to the true top, and the gap of 3.0 eV is DD-RSH-CAM's by our DFT code. These values leave out spin–orbit coupling, which narrows the ground state's gap by 0.27 eV. DD-RSH-CAM's share of exact exchange falls from 100% at short range to 16% at long range, which is the inverse of the crystal's electronic permittivity, and is half way between at 0.4 Å.", "The defect is neutral at every Fermi level, with no level found in the gap. No positive state was found to be stable in the gap. No negative state was found to be stable in the gap.", "Counting from the valence-band top, the study from r²SCAN's energies, in HSE06's gap of 2.7 eV, has no level in the gap.", "At a charge of 0, it has 4 Be at 2.28 Å, where Te had 4 Be at 2.42 Å."], "on_the_method": {"known_error": "This sort of defect wasn't checked systematically, but donors' levels deeper than 0.1 eV were 0.4 eV from measured ones on average, and anion vacancies' 0.2 eV."}}, "run_times": {"this_property": ["Our DFT code, r²SCAN DFPT permittivity and Born charges with their ground state (10 atoms, 81 k-points, further k-points of its own for the field's response): 16 s on 16 vCPUs (AMD EPYC).", "Our DFT code, RPA@r²SCAN dielectric matrix at one q-point with its ground state (10 atoms, 9 k-points, 850 empty bands, 150 eV screening cutoff): 33 s on 16 vCPUs (AMD EPYC).", "Our DFT code, DD-RSH-CAM single point (10 atoms, 49 k-points): 44 s on 16 vCPUs (AMD EPYC).", "Our DFT code, DD-RSH-CAM's screened stand-in single point with band energies (10 atoms, 49 k-points, bands at 3 k-points): 72 s on 16 vCPUs (AMD EPYC).", "Our DFT code, r²SCAN single point (10 atoms, 49 k-points): 9 s on 4 vCPUs (AMD EPYC).", "Our DFT code, HSE06 single point with band energies (10 atoms, 49 k-points, bands at 3 k-points): 67 s on 16 vCPUs (AMD EPYC).", "Our DFT code, r²SCAN single point with band energies (10 atoms, 144 k-points, bands at 4 k-points): 11 s on 4 vCPUs (AMD EPYC).", "Our DFT code, r²SCAN DFPT Γ-point phonons, permittivity and Born charges with their ground state (10 atoms, 81 k-points, further k-points of its own for the field's response): 34 s on 16 vCPUs (AMD EPYC).", "pydefect, finite-size charge corrections, 12 runs: 2 to 3 s each on 4 vCPUs, summing to 32 s.", "Its runs, timed or not, include those on the perfect crystal, and the semilocal search for the defect's structures."]}}